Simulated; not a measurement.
{"formula": "LiSiON", "space_group": "Pca2_1", "property": "lattice thermal conductivity", "of": {"temperature_K": 300}, "method": {"name": "the phonons' Boltzmann equation with three-phonon, four-phonon and isotope scattering, and wave-like tunnelling between branches, on forces from r²SCAN", "program": "The DFT code, phono3py 4.13 and FourPhonon 1.3, with our own scripts for the force constants", "known_error": "In our test of r²SCAN near 300 K on 44 crystals that are bonded in three dimensions, it lay typically 13% above single crystals' measured values and 50% above polycrystals', and one in ten was off by a factor of 2."}, "notes": ["The conductivity is a mean over directions, for the perfect lattice as it is at 0 K, whether or not that survives to this temperature.", "The force constants were fitted to the forces in 86 randomly displaced supercells, with Born charges found by perturbation theory with r²SCAN.", "The strongest bonds set the cubic forces' share, which says little of a loosely held atom.", "The carriers' medians are weighted by the heat that each mode carries, and that of the free path needn't be the product of the other two. These medians follow whichever modes still carry the heat, so more scattering can raise them.", "The carriers' speed along a direction is only its part that way, and the figures that name no direction are of the mean.", "Branches are counted from the lowest at each wavevector.", "The phonons' mesh has 441 wavevectors, and a listed mode's share of the heat is that of all its equivalent wavevectors together. The modes nearest Γ also stand for the longer waves that the mesh misses, so their shares, and those of the lowest frequencies, depend on the mesh.", "Tunnelling between branches is in the conductivity, and is left out of the shares of the heat and of the medians.", "The crystal is taken as perfectly ordered, and any mixing of its elements on one kind of site, as in a solid solution, would usually lower the conductivity, and greatly if their masses differ widely.", "Wavevectors q are in the reciprocal axes of the conventional cell.", "The remaining notes are on the crystal's structure and ground state.", "The gap in r²SCAN is typically 20 to 30% too narrow, by our tests."], "values": {"conductivity_W_per_m_K": 22, "conductivity_by_axis_W_per_m_K": {"a": 24, "b": 13, "c": 28}, "isotopically_pure_conductivity_W_per_m_K": 22, "conductivity_in_100_nm_grains_W_per_m_K": 12, "conductivity_by_axis_within_one_100_nm_grain_W_per_m_K": {"a": 14, "b": 7.2, "c": 16}, "frequency_below_which_heat_is_carried_in_100_nm_grains_cm-1": {"50%": 152, "90%": 389}, "percent_of_heat_by_the_lowest_three_branches_in_100_nm_grains": 68, "lattice_thermal_diffusivity_mm2_per_s": 8.3, "isochoric_heat_capacity_MJ_per_m3_K": 2.59, "heat_carriers": {"median_free_path_nm": 73, "median_speed_km_per_s": 5.1, "median_lifetime_ps": 12, "percent_of_heat_capacity_that_carries_half_the_heat": 1.2}, "heat_carriers_along_the_best_direction": {"median_speed_km_per_s": 4.2, "median_lifetime_ps": 11, "percent_of_heat_capacity_that_carries_half_the_heat": 0.74}, "heat_carriers_along_the_worst_direction": {"median_speed_km_per_s": 3.1, "median_lifetime_ps": 15, "percent_of_heat_capacity_that_carries_half_the_heat": 0.49}, "frequency_below_which_heat_is_carried_cm-1": {"50%": 118, "90%": 327}, "percent_of_heat_by_frequency_cm-1": {"0 to 50": 10, "50 to 100": 31, "100 to 150": 25, "150 to 200": 15, "200 to 250": 4, "250 to 300": 3, "300 to 350": 3, "350 to 400": 3, "400 to 450": 1, "over 450": 4}, "percent_of_heat_by_branch": {"1": 24, "2": 40, "3": 17, "4": 1, "5": 2, "6": 1, "7 to 48": 15}, "modes_that_carry_the_most_heat": [{"branch": 2, "at": "q = (1/7, 0, 0)", "equivalent_wavevectors": 2, "frequency_cm-1": 58, "speed_km_per_s": 6.3, "lifetime_ps": 76, "percent_of_heat": 3.7}, {"branch": 2, "at": "q = (0, 0, 1/9)", "equivalent_wavevectors": 2, "frequency_cm-1": 49, "speed_km_per_s": 6.1, "lifetime_ps": 93, "percent_of_heat": 3.5}, {"branch": 2, "at": "q = (1/7, 1/7, 1/9)", "equivalent_wavevectors": 8, "frequency_cm-1": 83, "speed_km_per_s": 5.9, "lifetime_ps": 30, "percent_of_heat": 3.4}, {"branch": 2, "at": "q = (1/7, 0, 1/9)", "equivalent_wavevectors": 4, "frequency_cm-1": 74, "speed_km_per_s": 6.1, "lifetime_ps": 36, "percent_of_heat": 2.6}, {"branch": 2, "at": "q = (1/7, 1/7, 0)", "equivalent_wavevectors": 4, "frequency_cm-1": 71, "speed_km_per_s": 6.0, "lifetime_ps": 37, "percent_of_heat": 2.5}, {"branch": 2, "at": "q = (0, 1/7, 1/9)", "equivalent_wavevectors": 4, "frequency_cm-1": 63, "speed_km_per_s": 5.8, "lifetime_ps": 39, "percent_of_heat": 2.3}, {"branch": 1, "at": "q = (0, 0, 1/9)", "equivalent_wavevectors": 2, "frequency_cm-1": 40, "speed_km_per_s": 5.1, "lifetime_ps": 76, "percent_of_heat": 2.0}, {"branch": 3, "at": "q = (0, 0, 1/9)", "equivalent_wavevectors": 2, "frequency_cm-1": 83, "speed_km_per_s": 10, "lifetime_ps": 19, "percent_of_heat": 1.9}], "heat_capacity_weighted_anharmonic_linewidth_percent_of_frequency": 0.8, "cubic_forces_at_classical_thermal_displacements_percent_of_harmonic": 14, "four_phonon_percent_of_heat_carrying_phonons_scattering": 5, "tunnelling_percent_of_conductivity": 2}, "structure": {"cell": {"a": 5.186, "b": 6.348, "c": 4.747}, "sites": [["Li", "4a", 0.0979, 0.1132, 0], ["Si", "4a", 0.0809, 0.6207, 0.0132], ["O", "4a", 0.0397, 0.1555, 0.5942], ["N", "4a", 0.1088, 0.5855, 0.6493]], "relaxed_in": "r²SCAN", "starting_structure": "a calculated one from the Materials Project"}, "ground_state": {"method": "r²SCAN", "program": "dft", "energy_above_hull_meV_per_atom": 0, "magnetic_order": "none"}, "notes_on_the_results": {"notes": ["The conductivity would be 6% higher without four-phonon scattering, and unchanged in the relaxation-time approximation.", "Our own correction for the longest sound waves, which phono3py's mesh samples poorly, gives 15% of the conductivity.", "The grains' walls are taken to scatter every phonon. The conductivity in grains includes 0.50 W/(m K) of tunnelling, which was calculated again with the walls' scattering added to the modes' widths. The values by axis within one grain include tunnelling.", "By the fitted force constants, the lowest optical mode at Γ is 206 cm⁻¹, with 44% of its kinetic energy on O, 24% on N, 21% on Si and 10% on Li; and the lowest mode of the waves that double the cell, at q = (0, 1/2, 0), is 98 cm⁻¹, moving the atoms mostly along a, with 54% of its kinetic energy on Si, 30% on N and 14% on O. A mode can be low because its atoms are heavy, so these shares needn't show which atom is held most loosely.", "A separate calculation of its harmonic spectrum, by frozen waves, found no imaginary mode at its own wavevectors."]}, "run_times": {"this_property": ["Drawing of randomly displaced supercells: 3 s on 4 vCPUs (AMD EPYC).", "r²SCAN single point, 52 runs: from 5 s (64 atoms, 2×2×2 k-mesh) to 16 s (80 atoms, 12 k-points) on 16 vCPUs (AMD EPYC), summing to 7.7 min.", "r²SCAN single point, 38 runs: from 8 s (64 atoms, 3 k-points) to 21 s (80 atoms, 4 k-points) on 4 vCPUs (AMD EPYC), summing to 9.3 min.", "r²SCAN DFPT permittivity and Born charges with their ground state (16 atoms, 72 k-points, further k-points of its own for the field's response): 31 s on 4 vCPUs (Intel Xeon Platinum 8488C).", "phono3py and FourPhonon, phonon Boltzmann transport with three-phonon scattering and randomly sampled four-phonon processes, after a fit of force constants to given forces (16 atoms, 441 three-phonon q-points): 3.6 min on 16 vCPUs (AMD EPYC).", "Together these used 3.7 vCPU-hours."]}}